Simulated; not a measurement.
{"formula": "SmOCl", "space_group": "P4/nmm", "property": "Seebeck coefficient against doping and temperature", "of": {"carriers": "holes"}, "method": {"name": "Boltzmann equation at a constant relaxation time, on r²SCAN's bands with spin–orbit coupling", "program": "VASP 6.6.1 and BoltzTraP2 26.3.1", "known_error": "In our only tests with gaps over 1 eV in r²SCAN, on three oxides and TiCoSb, whose gaps reach 2.2 eV, it fell short of all 14 measured coefficients, typically by a third."}, "notes": ["The bands are VASP's, with its own PAW files, since our DFT code can't give spin–orbit coupling with the PAW files that we made to hold 4f in the core. So their gap without the coupling can differ from the ground state's.", "BoltzTraP2 interpolated the bands from 169 k-points that symmetry leaves distinct, and misses further points near the edges by about 1 meV.", "Each mass is that of one parabolic band with as many holes and the same conductivity or Seebeck coefficient.", "The values without an axis are for grains of all orientations side by side.", "While one sign of carrier conducts, the coefficient depends on how the relaxation time changes with energy, and not on its length. The second set of values has scattering in proportion to the density of states, which in doped crystals missed measurements by more, nearly always falling short, and sometimes had the wrong sign.", "Doping only moves the Fermi level in the static crystal's bands, which is crude at 10²¹ per cm³. Phonon drag and polarons are left out, and whether the crystal can be so doped or so heated isn't calculated.", "The remaining notes are on the crystal's structure and ground state.", "Sm is calculated as trivalent, with its 4f electrons held in the core, so their moment and levels are left out. Its PAW file is pslibrary's, regenerated with an added f projector that was set by agreement with VASP.", "Sm's empty 4f level may really lie below the conduction band, and narrow the gap.", "The gap in r²SCAN is usually too narrow, unless a real 4f level lies inside it."], "caution": "Some of these results are doubtful; see the notes after them.", "values": {"net_doping_per_cm3": [1e+18, 1e+19, 1e+20, 1e+21], "seebeck_coefficient_microvolt_per_K": {"300 K": [688, 492, 310, 163], "600 K": [820, 622, 424, 235], "900 K": [866, 667, 469, 274]}, "seebeck_coefficient_with_scattering_by_density_of_states_microvolt_per_K": {"300 K": [519, 323, 145, 60], "600 K": [698, 500, 308, 155], "900 K": [788, 590, 393, 214]}, "seebeck_coefficient_by_axis_microvolt_per_K": {"a": {"300 K": [692, 496, 314, 168], "600 K": [822, 624, 427, 237], "900 K": [864, 666, 467, 271]}, "c": {"300 K": [665, 469, 284, 130], "600 K": [797, 600, 403, 220], "900 K": [881, 683, 485, 296]}}, "conductivity_over_relaxation_time_1e18_per_ohm_m_s": {"300 K": [0.013, 0.13, 1.2, 11], "600 K": [0.0097, 0.097, 0.96, 9.1], "900 K": [0.0085, 0.085, 0.85, 8.3]}, "conductivity_over_relaxation_time_by_axis_1e18_per_ohm_m_s": {"a": {"300 K": [0.017, 0.17, 1.6, 14], "600 K": [0.013, 0.13, 1.3, 12], "900 K": [0.011, 0.11, 1.1, 11]}, "c": {"300 K": [0.0057, 0.057, 0.54, 4.0], "600 K": [0.0034, 0.034, 0.33, 3.0], "900 K": [0.0029, 0.029, 0.29, 2.8]}}, "fermi_level_below_the_valence_band_top_eV": {"300 K": [-0.12, -0.06, 0.0, 0.08], "600 K": [-0.34, -0.22, -0.1, 0.03], "900 K": [-0.57, -0.39, -0.21, -0.03]}, "conductivity_mass_in_electron_masses": {"300 K": [2.2, 2.2, 2.3, 2.7], "600 K": [2.9, 2.9, 2.9, 3.1], "900 K": [3.3, 3.3, 3.3, 3.4]}, "seebeck_mass_in_electron_masses": {"300 K": [4.5, 4.6, 5.1, 6.9], "600 K": [6.3, 6.3, 6.3, 6.5], "900 K": [6.0, 6.0, 6.0, 5.9]}, "highest_power_factor_over_relaxation_time_1e10_W_per_m_K2_s": {"300 K": 28, "600 K": 51, "900 K": 62}, "doping_at_that_power_factor_per_cm3": {"300 K": 1e+21, "600 K": 1e+21, "900 K": 1e+21}, "seebeck_coefficient_at_that_power_factor_microvolt_per_K": {"300 K": 163, "600 K": 235, "900 K": 274}, "gap_of_these_bands_eV": 5.26}, "structure": {"origin_choice": 2, "cell": {"a": 3.985, "c": 6.743}, "sites": [["Sm", "2c", 0.25, 0.25, 0.1719], ["O", "2a", 0.75, 0.25, 0], ["Cl", "2c", 0.25, 0.25, 0.6285]], "relaxed_in": "r²SCAN", "starting_structure": "a measured one from the Crystallography Open Database"}, "ground_state": {"method": "r²SCAN", "program": "our DFT code", "energy_above_hull_meV_per_atom": 0, "magnetic_order_without_4f_moments": "none"}, "notes_on_the_results": {"notes": ["The bands have a gap of 5.26 eV, against a gap of 5.32 eV without spin–orbit coupling. The 4f electrons of Sm are held in the core. That leaves out their moments, which would scatter the carriers, and their levels, which may lie in the gap and trap them.", "Within 0.3 eV of their top, the valence bands have maxima at Γ (one valley), at a point near k = (0.21, 0, 0.5) (4 valleys, 0.09 eV lower), at Γ (one valley, 0.11 eV lower) and at a point near k = (0.29, 0, 0.5) (4 valleys, 0.22 eV lower). Here k is in the reciprocal axes of the conventional cell. Valleys with a barrier of under 15 meV between them count as one.", "The highest power factor is sought among the dopings of 10¹⁷ to 10²¹ per cm³ that give the coefficient the carriers' own sign, and leave the Fermi level within 0.5 eV of the gap. At 300, 600 and 900 K it is still rising at one of those limits.", "The remaining notes are on the crystal's structure and ground state.", "Only estimates put some other structures of this formula higher, so one may still be lower. They rest partly on a stored DFT result in VASP's r²SCAN, shifted by a fit to the scale of our DFT code's r²SCAN, and partly on a structure that a learned potential relaxed, and DFT didn't."]}, "run_times": {"this_property": ["VASP, r²SCAN single point, 2 runs (6 atoms): 19 s (75 k-points, light settings) and 42 s (192 k-points) on 4 vCPUs.", "VASP, r²SCAN single point with band energies (6 atoms, 96 k-points, bands at 81 k-points): 89 s on 4 vCPUs (Intel Xeon).", "VASP, r²SCAN+SOC single point with band energies, 3 runs (6 atoms, 96 k-points): from 5.2 min (bands at 25 k-points) to 17 min (bands at 126 k-points) on 4 vCPUs, summing to 32 min.", "BoltzTraP2, band interpolation and Boltzmann transport (6 atoms, 10 bands, 169 irreducible k-points): 6 s on 4 vCPUs (AMD EPYC).", "BoltzTraP2, band interpolation and search for valleys (6 atoms, 10 bands, 169 irreducible k-points): 2 s on 4 vCPUs (Intel Xeon).", "Together these used 2.3 vCPU-hours."]}}